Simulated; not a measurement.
{"material": "amorphous SiO₂/largely crystalline HfO₂ with an oxide layer of 75% Nb and 25% Mg", "family": "dipole layers between amorphous silica and largely crystalline hafnia", "design": {"dopant": "Mg", "codopant": "Nb", "share": 75}, "added_cations_1e14_per_cm2": {"Mg": 1.81, "Nb": 5.44}, "method": "Learned potentials made this structure. NEP89 quenched the two films, and PET-MAD relaxed them, and then, with every mass set to 25 u, melted the middle of the stack at 5000 K, held it at 3200 K for 4.5 ps, cooled it to 1400 K in 9 ps and then to 100 K, and relaxed it. r²SCAN at 500 eV (PAW, Γ point, dipole correction) then relaxed it for up to 12 steps, towards 0.12 eV/Å. Atoms tagged 0 stayed where the potentials put them, and those tagged 2 moved as one body. The undoped stacks' and crystalline oxides' values were calculated beforehand in the DFT code, with the same PAW files. A threshold shift is the vacuum step of a blank, which is the same stack with a layer of HfO₂, less this stack's.", "check_against_measurements": "This method missed its check: for six elements, differences between mean shifts were 0.32 V off, where 0.25 was allowed and predicting no change gives 0.44. That supports a large change's direction, and not its size. The other quantities are unchecked. No measured shift was compared for Nb.", "limits": "There is no silicon channel, gate metal or fixed charge, and the layer was put at the interface by hand. The potentials have no explicit long-range electrostatics. PET-MAD's energies favour large dipoles more than r²SCAN's do, so it probably exaggerates differences between layers. The slab's free faces can set its gap. The melt's height is fixed by an assumed volume for each oxide, which the added thickness mostly repeats.", "note": "This is one small glass. Its step scatters from glass to glass by 0.6 to 1.2 V, depending on the layer, so only the mean of many is a prediction. A state's shares are as the DFT code divides it among the atoms, and another division would give other shares.", "zero_of_the_shifts": "The blank only adds HfO₂ to HfO₂, which should shift nothing, yet its vacuum step lies 0.26 ± 0.05 V from that of the stack with no layer, for an unknown cause. So the zero of these shifts is unsure by about that much, and those from the blank were mostly more negative than the measured ones. This layer's mean shift is negative from the blank and positive from the stack with no layer, so the calculation doesn't show which way it moves a threshold.", "threshold_shift_of_all_cells_V": {"mean": -0.23, "standard_error": 0.07, "cells": 128, "mean_from_the_stack_with_no_layer": 0.035}, "r2SCAN": {"vacuum_step_hafnia_less_silica_eV": -1.537, "slab_gap_eV": 3.456, "highest_filled_state_shares": {"O": 0.95, "Si": 0.03, "Hf": 0.0, "Nb": 0.0, "Mg": 0.01}, "lowest_empty_state_shares": {"O": 0.32, "Si": 0.0, "Hf": 0.06, "Nb": 0.62, "Mg": 0.0}, "threshold_shift_V": -0.287, "largest_force_left_eV_per_angstrom": 0.102, "dopants": {"Mg": {"effective_coordination_number": 3.9, "oxygen_bond_angstrom": 1.96, "share_of_its_oxygens_on_Si": 0.43, "share_of_its_oxygens_on_Hf": 0.57}, "Nb": {"effective_coordination_number": 4.24, "oxygen_bond_angstrom": 1.9, "share_of_its_oxygens_on_Si": 0.14, "share_of_its_oxygens_on_Hf": 0.79}}, "Si_O_Si_bridges": 43, "oxygens_on_one_Si": 10, "O_O_bonds": 0}, "structure_from_the_learned_potentials": {"cell_angstrom": [10.5, 10.5, 29.0], "elements": "O Si O O O O O O Si Si O O O Si O O O Si O O Si O O O Si Si O Si Si Si Si O O O O O O Si Si O Si O Si O O O O O Si Si O O O Si O O O Si O O Si O Si O O Si Si O O O O O Hf O O O Hf O O O O O O O O O Hf O Hf O O O O O O O Hf O O O O O Hf O Hf O O O Hf O Hf Hf Hf O O O Hf O Hf Hf O O O Hf Hf O Hf O Hf O O Hf O O O Hf O Hf Hf Hf O Hf O O O Nb O Nb O O O O O O O O O Nb O O O Nb Mg Nb O O O Mg Nb", "tags": "1100001100011111010100011011000110001000100101011100010010010101011010002121112222112222121221221112211112122222121211112112212221221111121221111111111111111111111111111", "positions_angstrom": [[8.953, 3.259, 11.864], [0.7, 1.253, 9.177], [7.84, 9.416, 5.59], [8.157, 5.403, 7.379], [1.144, 0.239, 5.837], [3.814, 4.537, 5.577], [6.943, 8.982, 10.294], [6.87, 1.001, 9.566], [5.002, 1.686, 6.112], [2.759, 5.348, 6.54], [5.724, 2.92, 5.366], [9.478, 8.416, 17.83], [4.708, 10.355, 10.17], [4.632, 0.322, 11.771], [6.465, 7.286, 12.344], [3.583, 6.15, 20.236], [7.448, 3.324, 8.888], [10.118, 3.758, 10.852], [1.737, 1.59, 7.959], [1.611, 6.58, 10.781], [8.158, 5.497, 5.752], [0.932, 2.723, 5.639], [3.029, 6.828, 5.958], [9.415, 4.806, 9.789], [0.461, 7.68, 11.191], [9.995, 9.21, 8.642], [10.062, 8.409, 10.042], [2.075, 5.386, 11.812], [6.322, 9.556, 6.156], [4.019, 7.942, 6.574], [8.679, 4.283, 8.43], [5.27, 5.642, 9.928], [0.863, 4.314, 11.711], [1.177, 5.092, 6.439], [6.14, 9.698, 7.774], [0.122, 8.522, 5.594], [3.097, 0.148, 12.307], [4.744, 5.787, 8.436], [5.435, 4.437, 5.821], [9.903, 0.354, 8.692], [5.87, 6.918, 13.849], [5.652, 0.36, 5.496], [0.051, 3.935, 6.217], [6.244, 4.197, 11.852], [9.838, 3.474, 7.611], [5.012, 3.047, 9.883], [8.956, 8.503, 7.63], [1.511, 0.369, 10.265], [1.599, 10.398, 11.795], [6.182, 2.353, 8.996], [4.578, 7.365, 8.011], [5.369, 8.294, 5.742], [9.338, 4.465, 5.263], [6.849, 8.834, 11.911], [8.583, 6.984, 5.352], [2.973, 9.179, 6.483], [0.164, 2.53, 9.978], [1.333, 9.26, 6.441], [5.412, 1.902, 7.658], [3.489, 4.624, 11.478], [9.041, 8.372, 6.008], [5.623, 9.704, 12.506], [1.845, 1.586, 6.339], [5.153, 1.715, 12.318], [5.596, 4.886, 7.383], [4.96, 4.329, 10.865], [6.129, 10.073, 9.37], [3.397, 1.702, 5.93], [9.938, 7.012, 12.224], [3.217, 5.222, 8.123], [0.969, 8.95, 7.997], [6.674, 5.241, 5.122], [6.294, 7.737, 23.451], [8.976, 0.886, 18.181], [10.25, 5.999, 23.825], [1.83, 2.242, 16.518], [4.63, 0.677, 19.672], [5.083, 3.763, 17.683], [2.192, 9.495, 23.872], [4.997, 9.486, 23.821], [2.511, 4.24, 22.048], [10.291, 4.251, 21.861], [10.019, 3.588, 15.604], [1.712, 5.186, 16.13], [2.193, 5.989, 23.866], [7.767, 0.741, 22.06], [6.293, 0.738, 23.448], [7.439, 9.491, 23.878], [4.597, 4.409, 19.611], [10.298, 0.742, 21.865], [6.778, 3.096, 14.779], [10.243, 2.502, 23.815], [2.516, 0.74, 22.057], [0.134, 5.767, 18.217], [5.048, 7.732, 21.863], [7.769, 7.745, 22.067], [10.357, 2.096, 16.991], [9.94, 0.717, 15.553], [7.014, 9.77, 16.667], [5.04, 4.237, 21.855], [2.187, 2.494, 23.867], [7.022, 7.658, 14.76], [10.312, 0.865, 19.72], [6.483, 0.605, 19.148], [3.064, 3.854, 16.716], [10.299, 7.756, 21.872], [1.804, 7.747, 16.566], [7.763, 4.246, 22.055], [3.631, 5.989, 22.338], [7.434, 2.491, 23.866], [8.881, 5.995, 22.351], [1.043, 4.243, 23.445], [8.909, 7.32, 13.861], [5.046, 0.733, 21.86], [0.768, 2.544, 19.048], [4.996, 5.982, 23.817], [5.224, 7.528, 19.716], [9.294, 9.494, 20.165], [0.449, 9.3, 16.469], [2.766, 6.606, 15.083], [4.992, 2.49, 23.814], [6.977, 8.391, 19.205], [4.783, 0.151, 15.136], [1.049, 7.745, 23.455], [1.044, 0.744, 23.449], [6.046, 5.727, 19.562], [3.632, 9.49, 22.343], [7.439, 5.988, 23.876], [8.876, 2.495, 22.341], [3.816, 0.587, 17.818], [10.249, 9.503, 23.836], [3.627, 2.491, 22.337], [3.978, 2.499, 20.202], [9.982, 6.552, 15.354], [4.039, 9.393, 20.23], [10.063, 4.099, 19.63], [1.204, 7.801, 19.506], [6.289, 4.239, 23.443], [2.353, 6.617, 18.331], [8.885, 9.495, 22.355], [2.517, 7.742, 22.06], [6.056, 4.516, 16.013], [9.083, 2.456, 20.308], [9.158, 6.033, 20.214], [1.292, 8.834, 11.971], [7.585, 3.77, 13.087], [2.228, 5.997, 13.31], [9.396, 0.214, 13.752], [4.507, 7.649, 14.415], [8.102, 1.414, 13.503], [2.774, 4.618, 18.559], [7.764, 5.337, 16.546], [4.088, 7.496, 18.068], [0.394, 0.636, 12.675], [5.845, 5.35, 14.113], [0.767, 0.077, 18.002], [9.207, 3.614, 17.928], [7.667, 9.903, 18.309], [9.827, 8.96, 14.705], [8.405, 5.26, 13.605], [4.075, 2.589, 15.415], [9.669, 5.147, 16.533], [5.448, 1.743, 14.201], [3.301, 0.823, 16.074], [2.009, 10.15, 15.463], [8.243, 9.212, 12.728], [4.17, 5.458, 15.962], [5.728, 9.022, 15.423], [9.893, 7.686, 19.564]]}, "structure_after_r2SCAN": {"cell_angstrom": [10.5, 10.5, 29.0], "elements": "O Si O O O O O O Si Si O O O Si O O O Si O O Si O O O Si Si O Si Si Si Si O O O O O O Si Si O Si O Si O O O O O Si Si O O O Si O O O Si O O Si O Si O O Si Si O O O O O Hf O O O Hf O O O O O O O O O Hf O Hf O O O O O O O Hf O O O O O Hf O Hf O O O Hf O Hf Hf Hf O O O Hf O Hf Hf O O O Hf Hf O Hf O Hf O O Hf O O O Hf O Hf Hf Hf O Hf O O O Nb O Nb O O O O O O O O O Nb O O O Nb Mg Nb O O O Mg Nb", "tags": "1100001100011111010100011011000110001000100101011100010010010101011010002121112222112222121221221112211112122222121211112112212221221111121221111111111111111111111111111", "positions_angstrom": [[8.938, 3.189, 11.846], [0.706, 1.242, 9.176], [7.84, 9.416, 5.59], [8.157, 5.403, 7.379], [1.144, 0.239, 5.837], [3.814, 4.537, 5.577], [6.896, 8.943, 10.237], [6.839, 0.995, 9.584], [5.002, 1.686, 6.112], [2.759, 5.348, 6.54], [5.724, 2.92, 5.366], [9.238, 8.277, 17.699], [4.669, 10.327, 10.146], [4.596, 0.266, 11.751], [6.415, 7.182, 12.236], [3.242, 5.966, 20.069], [7.448, 3.324, 8.888], [10.103, 3.729, 10.854], [1.737, 1.59, 7.959], [1.638, 6.549, 10.778], [8.158, 5.497, 5.752], [0.932, 2.723, 5.639], [3.029, 6.828, 5.958], [9.409, 4.791, 9.798], [0.473, 7.642, 11.164], [9.995, 9.21, 8.642], [10.07, 8.387, 10.028], [2.058, 5.352, 11.825], [6.322, 9.556, 6.156], [4.019, 7.942, 6.574], [8.679, 4.283, 8.43], [5.245, 5.638, 9.933], [0.844, 4.286, 11.72], [1.177, 5.092, 6.439], [6.14, 9.698, 7.774], [0.122, 8.522, 5.594], [3.061, 0.132, 12.302], [4.744, 5.787, 8.436], [5.435, 4.437, 5.821], [9.903, 0.354, 8.692], [5.854, 6.781, 13.743], [5.652, 0.36, 5.496], [0.051, 3.935, 6.217], [6.266, 4.142, 11.771], [9.838, 3.474, 7.611], [4.976, 3.039, 9.855], [8.956, 8.503, 7.63], [1.509, 0.334, 10.246], [1.564, 10.371, 11.782], [6.175, 2.354, 8.998], [4.578, 7.365, 8.011], [5.369, 8.294, 5.742], [9.338, 4.465, 5.263], [6.787, 8.744, 11.84], [8.583, 6.984, 5.352], [2.973, 9.179, 6.483], [0.181, 2.52, 9.971], [1.333, 9.26, 6.441], [5.412, 1.902, 7.658], [3.49, 4.606, 11.51], [9.041, 8.372, 6.008], [5.561, 9.599, 12.464], [1.845, 1.586, 6.339], [5.161, 1.64, 12.294], [5.596, 4.886, 7.383], [4.942, 4.312, 10.849], [6.096, 10.071, 9.358], [3.397, 1.702, 5.93], [9.944, 6.942, 12.166], [3.217, 5.222, 8.123], [0.969, 8.95, 7.997], [6.674, 5.241, 5.122], [5.94, 7.553, 23.286], [8.75, 0.744, 18.016], [9.896, 5.815, 23.659], [1.699, 2.139, 16.415], [4.368, 0.494, 19.507], [4.925, 3.628, 17.568], [1.838, 9.311, 23.707], [4.643, 9.302, 23.656], [2.157, 4.055, 21.883], [9.937, 4.066, 21.696], [10.018, 3.552, 15.505], [1.686, 5.242, 16.237], [1.839, 5.805, 23.7], [7.413, 0.556, 21.895], [5.939, 0.554, 23.283], [7.085, 9.307, 23.712], [4.342, 4.222, 19.493], [9.944, 0.558, 21.699], [6.741, 2.978, 14.766], [9.889, 2.318, 23.65], [2.163, 0.556, 21.891], [-0.112, 5.598, 18.133], [4.694, 7.548, 21.698], [7.415, 7.56, 21.902], [10.213, 1.996, 16.873], [9.78, 0.663, 15.43], [6.914, 9.749, 16.441], [4.686, 4.052, 21.69], [1.833, 2.31, 23.701], [6.991, 7.553, 14.637], [10.028, 0.705, 19.57], [6.229, 0.476, 18.986], [2.976, 3.717, 16.579], [9.945, 7.572, 21.707], [1.63, 7.714, 16.488], [7.409, 4.062, 21.89], [3.277, 5.805, 22.173], [7.08, 2.307, 23.701], [8.527, 5.81, 22.186], [0.689, 4.059, 23.279], [8.873, 7.224, 13.77], [4.692, 0.549, 21.695], [0.456, 2.421, 18.956], [4.642, 5.798, 23.651], [4.886, 7.365, 19.521], [8.937, 9.33, 20.002], [0.274, 9.18, 16.377], [2.747, 6.592, 15.077], [4.638, 2.306, 23.648], [6.577, 8.269, 18.915], [4.621, -0.006, 14.989], [0.695, 7.56, 23.289], [0.69, 0.559, 23.284], [5.75, 5.591, 19.516], [3.278, 9.306, 22.178], [7.085, 5.804, 23.71], [8.523, 2.311, 22.176], [3.608, 0.383, 17.642], [9.895, 9.318, 23.67], [3.273, 2.306, 22.172], [3.693, 2.298, 20.044], [9.92, 6.509, 15.307], [3.724, 9.213, 20.048], [9.67, 3.918, 19.487], [0.922, 7.621, 19.367], [5.935, 4.055, 23.278], [2.04, 6.344, 18.178], [8.531, 9.311, 22.19], [2.164, 7.558, 21.894], [5.967, 4.397, 15.934], [8.728, 2.269, 20.14], [8.824, 5.868, 20.048], [1.283, 8.8, 11.956], [7.541, 3.676, 13.054], [2.164, 5.955, 13.335], [9.3, 0.141, 13.641], [4.493, 7.504, 14.32], [7.97, 1.315, 13.402], [2.568, 4.344, 18.438], [7.62, 5.325, 16.449], [3.824, 7.147, 17.823], [0.334, 0.602, 12.622], [5.891, 5.213, 14.005], [0.562, -0.019, 17.898], [8.942, 3.466, 17.722], [7.424, 9.779, 18.14], [9.706, 8.9, 14.598], [8.422, 5.138, 13.59], [3.951, 2.419, 15.277], [9.51, 5.07, 16.411], [5.431, 1.601, 14.185], [3.131, 0.685, 15.896], [1.797, 10.059, 15.294], [8.183, 9.119, 12.629], [4.09, 5.229, 15.7], [5.69, 8.948, 15.203], [9.625, 7.52, 19.427]]}, "run_times": ["melt and quench of 2 cells with the learned potential PET-MAD, 64 runs (169 atoms): 3,470 to 7,090 s each on 4 vCPUs (AMD EPYC, Intel Xeon).", "r²SCAN relaxation, 128 runs (169 atoms): 114 to 1,054 s each on 16 vCPUs (AMD EPYC, Intel Xeon).", "HSE06 single point, 4 runs (169 atoms): 475 to 845 s each on 16 vCPUs (AMD EPYC, Intel Xeon)."]}